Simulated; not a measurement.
{"formula": "Na2CoMn2S6", "space_group": "C2/m", "property": "band gap", "method": {"name": "HSE06, without phonons or spin–orbit coupling", "program": "The DFT code, with its own PAW data", "known_error": "In our tests on 44 magnetic insulators of 3d metals, HSE06 missed the measured gap, mostly an edge of absorption, by 0.7 eV on average, and was usually too wide."}, "notes": ["If this gap lies between the filled and the empty d levels of Co, HSE06 may overstate it, since in pyrite it sets such levels over 1 eV farther apart than GW does (Zhang and Jiang, 2021, Front. Chem. 9, 747972).", "HSE06 can hold up moments and open a false gap in a compound that is really a metal, as many with one d electron or a mixed valence are.", "The remaining notes are on the crystal's structure and ground state.", "Without a U, r²SCAN can turn an insulating sulfide or selenide with moments into a metal, as r²SCAN did GaV₄S₈ in our tests, though most such metals had no gap in HSE06 either.", "r²SCAN can give a metal moments that are too large, or that the real one lacks, and can choose the wrong order."], "structure": {"cell": {"a": 6.007, "b": 10.26, "c": 6.978, "beta": 107.71}, "sites": [["Na", "4g", 0, 0.1709, 0], ["Co", "2c", 0, 0, 0.5], ["Mn", "4h", 0, 0.3321, 0.5], ["S", "4i", 0.2523, 0, 0.3111], ["S", "8j", 0.2233, 0.1605, 0.6935]], "relaxed_in": "r²SCAN", "starting_structure": "a calculated one from the Alexandria database"}, "values": {"band_gap_eV": 0.2, "gap_type": null, "least_direct_gap_eV": null}, "ground_state": {"method": "r²SCAN", "program": "dft", "energy_above_hull_meV_per_atom": 38, "band_gap_eV": 0.0, "magnetic_order": "ferromagnetic"}, "notes_on_the_results": {"notes": ["By itself the majority spin has a gap of 0.20 eV, and the minority spin one of 2.43.", "The band edges were sought over the whole zone, but the least direct gap wasn't.", "HSE06's state is the lowest that the DFT code found in a search among other orbitals, spin states and valences, in the ground state's cell and magnetic order.", "It lies 2.3 meV per atom below the state that HSE06 reaches without a search, which has no gap.", "Atoms of Mn whose moments are alike in size in r²SCAN, at about 3.42 μB, have from 3.64 to 3.84 μB in it.", "Its electrons have less symmetry than the structure, which wasn't relaxed in that state.", "A distortion would probably widen the gap.", "The search can miss a lower state, and doesn't try orders of the charges or orbitals that need a larger cell.", "The gap is from a k-mesh of 84 points, and is 10% narrower on one of 240.", "The remaining notes are on the crystal's structure and ground state.", "The ground state's Fermi level lies about 0.4 eV above a gap of about 0.3 eV, with 1 electron between them for every 11 atoms."]}, "run_times": {"this_property": ["HSE06 single point (11 atoms, 84 k-points, spin-polarised): 52 s on 16 vCPUs (Intel Xeon).", "HSE06 search for a lower state of the electrons (11 atoms, 84 k-points, spin-polarised): 14 min on 16 vCPUs (Intel Xeon).", "HSE06 single point with a search for the band edges (11 atoms, 84 k-points, spin-polarised): 45 s on 16 vCPUs (Intel Xeon).", "HSE06 single point with a search for the band edges, on a denser k-mesh (11 atoms, 240 k-points, spin-polarised): 2.9 min on 16 vCPUs (Intel Xeon).", "Together these used 4.9 vCPU-hours."]}}